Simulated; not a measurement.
{"formula": "LaPt2Sb2", "space_group": "P2_1/m", "property": "surface energy and work function", "of": {"face": "(1 0 0)", "termination": "Sb, with LaPtSb at 0.27 Å beneath it as cut"}, "method": {"name": "r²SCAN on a slab", "program": "dft", "known_error": "In our r²SCAN tests, work functions were 0.2 eV too low on average and up to 0.7 (37 faces of 16 crystals), and five elements' mean surface energies within 21% of measurement; compounds' are untested."}, "notes": ["The surface stress is rough: in our test on one face of a metal, it went from 0.8 to 1.9 N/m with the mesh and the thickness.", "The slab is bare and stoichiometric. A learned potential (PET-OMat) chose its cut and starting positions, from which r²SCAN relaxed it. A reconstruction may have been missed, and no other thickness was tried.", "The values leave out spin–orbit coupling."], "caution": "The crystal's structure or ground state is in some doubt; see the notes after the results.", "values": {"surface_energy_J_per_m2": 0.7, "work_function_eV": 4.06, "tensile_surface_stress_averaged_over_directions_N_per_m": 1.8, "outer_atoms_move_out_from_slab_middle_A": {"Sb": 0.03}}, "structure": {"cell": {"a": 4.781, "b": 4.685, "c": 10.278, "beta": 91.2}, "sites": [["La", "2e", 0.2355, 0.25, 0.2397], ["Pt", "2e", 0.2517, 0.25, 0.6218], ["Pt", "2e", 0.814, 0.25, 0.0066], ["Sb", "2e", 0.3038, 0.25, 0.8764], ["Sb", "2e", 0.7485, 0.25, 0.5024]], "relaxed_in": "r²SCAN", "starting_structure": "a guess, made by putting other elements into another crystal's structure, and relaxing or resizing it with learned potentials", "slab": {"atoms": 30, "thickness_A": 14.3, "surface_cell": {"a": 4.68, "b": 10.28, "gamma": 90.0}}}, "ground_state": {"method": "r²SCAN", "program": "dft", "energy_above_hull_meV_per_atom": 8, "magnetic_order": "none"}, "notes_on_the_results": {"notes": ["The cut breaks 12.5 La–Pt (3.66 to 3.70 Å), 12.5 La–Sb (3.45 to 3.61 Å) and 8.3 Pt–Sb (2.70 to 2.76 Å) bonds per nm², for the two new faces together.", "The remaining notes are on the crystal's structure and ground state.", "Learned potentials relaxed some other structures of this formula and put them higher, and DFT didn't calculate them, so one may still be lower."]}, "run_times": {"this_property": ["The learned potential PET-OMat, first guess at the structure, which DFT may not use (10 atoms): 13 s on 4 vCPUs (AMD EPYC).", "The learned potential PET-OMat, screening and relaxations of candidate slabs, 3 runs (at most 112 atoms): from 35 s (1 face) to 4.7 min (14 faces) on 16 vCPUs, summing to 6.1 min.", "r²SCAN relaxation in a fixed cell, 4 runs (cell with vacuum): from 33 s (20 atoms, 64 k-points, 5 steps) to 5.2 min (40 atoms, 32 k-points, 12 steps) on 16 vCPUs, summing to 9.7 min.", "r²SCAN single point, 8 runs: from 17 s (10 atoms, 1,008 k-points) to 3.3 min (40 atoms, 72 k-points, cell with vacuum) on 16 vCPUs, summing to 7.8 min.", "Together these used 6.3 vCPU-hours.", "These runs were for 4 cuts of its faces together."]}}